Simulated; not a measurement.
{"formula": "La3VN5", "space_group": "I4/mcm", "property": "magnetocrystalline anisotropy and orbital moments", "method": {"name": "r²SCAN with spin–orbit coupling, in the projected form, by second variation, summed by tetrahedra, without the spins' canting", "program": "dft", "known_error": "On 20 ferromagnetic metals in our tests, given their measured structures and orders, it had the measured easy direction for 16 and the anisotropy constant within a factor of two for 10, but another order can reverse its sign. r²SCAN has no unique form for spins that can tilt. On 60 random magnets with small cells, in the DFT code but with smearing, older PAW data and coarser k-meshes, the spin–orbit part in its multicollinear form, which we trust less, differed from the projected form's by a median of 21%, and had the other sign for 6."}, "notes": ["The anisotropy is for 0 K, and includes the dipolar energy. We haven't tested the orbital moments against measurements.", "An element's sites are numbered as they come in the structure.", "The remaining notes are on the crystal's structure and ground state.", "r²SCAN can give a metal moments that are too large, or that the real one lacks, and can choose the wrong order."], "caution": "Some of these results are doubtful; see the notes after them.", "values": {"anisotropy_constant_MJ_per_m3": 0.042, "anisotropy_energy_meV_per_magnetic_atom": 0.035, "easy_axis": "c", "direction_is_clear_of_the_k_point_error": false, "spin_magnetisation_T": 0.08, "orbital_moments_μB": {"spins along c": {"La2": 0.005, "N1": -0.014, "N2": 0.002}, "spins along a": {"La2": 0.002, "N1": -0.002, "N2": -0.001}}}, "structure": {"cell": {"a": 6.893, "c": 11.396}, "sites": [["La", "4a", 0, 0, 0.25], ["La", "8h", 0.1745, 0.6745, 0], ["V", "4b", 0, 0.5, 0.25], ["N", "4c", 0, 0, 0], ["N", "16l", 0.1442, 0.6442, 0.3477]], "relaxed_in": "r²SCAN", "starting_structure": "a calculated one from the Alexandria database"}, "ground_state": {"method": "r²SCAN", "program": "dft", "energy_above_hull_meV_per_atom": 20, "magnetic_order": "ferromagnetic"}, "notes_on_the_results": {"notes": ["Spin–orbit coupling is added to the collinear state by second variation. In r²SCAN the spin moments within atomic spheres are V −0.04, N1 0.55, N2 0.08 μB.", "The easy axis comes out as c. Spins at right angles to it, along a, cost 0.0353 meV per magnetic atom more, so K = 0.042 MJ/m³, to within about 0.029 from the k-points and how they are summed. K is too near its error, so which direction is easier isn't settled.", "In meV per magnetic atom, the energy along a less that along c is made of −0.0106 from spin–orbit coupling in second variation with smearing, +0.0464 from removing the smearing and −0.0004 from the dipolar fields between the atoms (without a sample's shape). Half the change in each element's spin–orbit energy is La −0.0308, V −0.0003, N +0.0107. That splits what two elements cause together equally between them, and would add up to the first part if second order were exact. Here the shares add up to −0.0204, which is far from it, so they are at best a rough guide to which element causes the anisotropy.", "Orbital moments are means over a site's atoms, projected on orthogonalised (Löwdin) atomic orbitals, in second variation, and positive where parallel to the atom's spin.", "The anisotropy field 2|K|/M would be 1.25 T and the hardness 2.73, but no field, magnetic hardness or energy product is given as a value, since K's sign isn't settled.", "The dipolar part is summed over the spin density of the run without spin–orbit coupling. It leaves out each atom's field on itself, taking an atom to be all the points that lie nearest to it. With touching spheres as the atoms, it would be −0.0005 meV per magnetic atom, in place of −0.0004.", "In its projected form, r²SCAN sees the spin density only along the direction that is being tested, so a tilt of the spins away from that direction has no exchange field. Symmetry lets the spins cant when they lie along some of these directions. The projected form leaves out the energy of that canting, which can exceed the whole anisotropy, and reverse its sign.", "By the DFT code's own check, second variation's spin–orbit part may be off even in sign, through terms of higher order in the coupling or too coarse a k-mesh.", "The finest k-mesh has 1,728 points. The directions' energies are summed on it by tetrahedra, which have no smearing but converge more slowly with the k-mesh. The density, the spin and orbital moments and the elements' shares have a Gaussian smearing of 0.1 eV. The PAW data and the cutoff, of 561 eV, are the defaults of the DFT code."]}, "run_times": {"this_property": ["r²SCAN single point (18 atoms, 6×6×6 k-mesh, spin-polarised): 83 s on 4 vCPUs (Intel Xeon).", "NumPy and SciPy, dipolar sum over the spin density: 23 s on 4 vCPUs (Intel Xeon).", "r²SCAN single point with force-theorem magnetic anisotropy, continued from the converged state (18 atoms, 6×6×6 k-mesh, 12×12×12 k-mesh for the non-self-consistent bands, spin-polarised): 17 min on 4 vCPUs (Intel Xeon).", "Together these used 75 vCPU-minutes."]}}